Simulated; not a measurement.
{"formula": "PbTe", "space_group": "Pm-3m", "property": "electron–phonon coupling and superconductivity", "method": {"name": "An attempt at harmonic phonons and their coupling to the electrons by linear response in PBEsol, with spin–orbit coupling", "program": "dft", "known_error": "In our tests on 11 heavy superconductors it gave 0.4 to 3.4 times the measured transition temperatures, and typically 0.8 times."}, "notes": ["The second relaxation and the linear response have no dispersion forces.", "The second relaxation has no spin–orbit coupling.", "It's in PBEsol since we don't run r²SCAN's linear response with spin–orbit coupling."], "caution": "The crystal's structure or ground state is in some doubt; see the notes after the results.", "values": {"electron_phonon_coupling_lambda": null, "superconducting_temperature_K": null}, "structure": {"cell": {"a": 3.96}, "sites": [["Pb", "1a", 0, 0, 0], ["Te", "1b", 0.5, 0.5, 0.5]], "relaxed_in": "r²SCAN+rVV10", "starting_structure": "a calculated one from the Materials Project"}, "ground_state": {"method": "r²SCAN+rVV10", "program": "dft", "energy_above_hull_meV_per_atom": 253, "magnetic_order": "none"}, "notes_on_the_results": {"notes": ["No value is given. In PBEsol it has an imaginary harmonic phonon, of 8.0i meV at q = (0.5, 0.5, 0) in the reciprocal axes of the cell that is given. The crystal may distort, or be held by its atoms' own motion, or the functional may be wrong. In that phonon, Te has 100% of the atoms' mean square displacement. Of the mean square motion between Te and its nearest neighbours (Pb), 33% is along the bonds and the rest across them. For the linear response, the crystal was first relaxed again in PBEsol, where its volume is 3.7% smaller.", "The remaining notes are on the crystal's structure and ground state.", "The crystal lies 253 meV per atom above another structure of this formula, a measured one (COD 9011358) in space group Fm-3m.", "Spin–orbit coupling takes the ground state's density of states at the Fermi level from 0.58 to 0.78 per eV per atom. So large a change may come from a sharp peak, and is then unreliable."]}, "run_times": {"this_property": ["PBEsol single point (2 atoms, 128 k-points): 3 s on 4 vCPUs (AMD EPYC).", "PBEsol relaxation, 2 runs (2 atoms): 10 s (1,458 k-points, 5 steps) and 10 s (3,456 k-points, 4 steps) on 4 vCPUs (AMD EPYC).", "PBEsol+SOC DFPT electron–phonon coupling with its ground state, Boltzmann resistivity and Eliashberg equations, stopped early after an imaginary phonon (2 atoms, 864 k-points, 32-point q-mesh): 28 s on 60 vCPUs (Intel Xeon).", "Together these used 30 vCPU-minutes."]}}